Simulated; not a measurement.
{"formula": "LaSc2Ni9", "space_group": "R-3m", "property": "relaxed structure and formation energy", "method": {"name": "r²SCAN", "program": "dft", "known_error": "On magnetic metals in our tests, it missed measured formation enthalpies by 0.08 eV per atom and volumes by 2% on average. Its competing phases and elements may have used any of our builds. Put on one zero, their energies agreed within 0.13 meV per atom in nine of ten, but about one magnetic run in fifty ended in another state."}, "notes": ["A learned potential took the relaxation's first steps, and DFT finished it. No distortion of lower symmetry was looked for, except any that an order of spins or orbitals brings, so the crystal may be unstable against one.", "The hull is built from a list of measured and predicted phases of these elements, in the same method. Most of those were relaxed by a learned potential and then loosely by DFT, which in a few left the potential's cell as it was.", "In our tests the cohesive energies of 22 transition metals missed by 0.4 eV per atom on average, and a compound carries its elements' errors in proportion.", "The states at the Fermi level are averaged over about 0.1 eV.", "A label such as Ni1 counts that element's sites, in the structure's order.", "The formation energy is relative to double hcp La, hcp Sc (ferromagnetic in r²SCAN, unlike the real metal; the moments lower that metal by about 40 meV per Sc atom) and ferromagnetic fcc Ni."], "caution": "Some of these results are doubtful; see the notes after them.", "structure": {"cell": {"a": 4.887, "c": 23.682}, "sites": [["La", "3a", 0, 0, 0], ["Sc", "6c", 0, 0, 0.1425], ["Ni", "3b", 0, 0, 0.5], ["Ni", "6c", 0, 0, 0.3334], ["Ni", "18h", 0.1648, 0.8352, 0.2474]], "relaxed_in": "r²SCAN", "before_relaxation": {"source": "a guess, made by putting other elements into a known structure and scaling its cell", "space_group": "R-3m", "cell": {"a": 4.887, "c": 23.977}, "sites": [["La", "3a", 0, 0, 0], ["Sc", "6c", 0, 0, 0.1418], ["Ni", "3b", 0, 0, 0.5], ["Ni", "6c", 0, 0, 0.3335], ["Ni", "18h", 0.1651, 0.8349, 0.2479]]}}, "values": {"formation_energy_eV_per_atom": -0.369, "energy_above_hull_meV_per_atom": 0, "cohesive_energy_eV_per_atom": 4.86, "band_gap_eV": 0.0, "states_at_fermi_level_per_eV_per_atom": 0.83, "unenhanced_sommerfeld_coefficient_mJ_per_K2_per_mol_of_atoms": 1.96, "density_g_per_cm3": 7.7, "volume_Å3_per_atom": 13.61, "magnetic_order": "ferromagnetic", "kind_of_order_is_decided_in_this_method": true, "net_moment_μB_per_formula_unit": 1.56, "dimensions_of_bonding": 3, "is_polar": false, "nearest_neighbours_Å": {"Ni–Ni": 2.39, "Sc–Ni": 2.79, "La–Ni": 2.82}, "neighbours": {"La": "18 Ni (6 at 2.82 and 12 at 3.18 Å) and 2 Sc at 3.37 Å", "Sc": "12 Ni (6 at 2.79, 3 at 2.85 and 3 at 2.88 Å), 3 Sc at 3.05 Å and 1 La at 3.37 Å", "Ni1": "6 Ni at 2.39 Å and 6 Sc at 2.88 Å [icosahedron]", "Ni2": "9 Ni (3 at 2.47, 3 at 2.48 and 3 at 2.82 Å) and 3 La at 2.82 Å", "Ni3": "7 Ni at 2.39 to 2.48 Å, 3 Sc (2 at 2.79 and 1 at 2.85 Å) and 2 La at 3.18 Å [icosahedron]"}, "lowest_mixture_of_other_formulas": [{"formula": "LaNi5", "space_group": "P6/mmm", "share_of_atoms": 0.5, "formation_energy_eV_per_atom": -0.235, "structure_is_from": "the Materials Project"}, {"formula": "ScNi2", "space_group": "Fd-3m", "share_of_atoms": 0.5, "formation_energy_eV_per_atom": -0.488, "structure_is_from": "the Materials Project"}], "energy_above_that_mixture_meV_per_atom": -7}, "notes_on_the_results": {"notes": ["Another structure of this formula, one from Alexandria in space group P6_3/mmc, lies 2 meV per atom above the crystal, which counts as a tie, and has nearly the same volume.", "DFT often gives a metal weak moments that the real one lacks, so this one's may not be real."]}, "run_times": {"relaxation_and_ground_state": ["The learned potential PET-OMat, first guess at the structure, which DFT may not use (12 atoms): 6 s on 4 vCPUs (AMD EPYC).", "r²SCAN single point, 8 runs (12 atoms): from 11 s (64 k-points, spin-polarised) to 47 s (256 k-points, spin-polarised, light settings) on 4 vCPUs (Intel Xeon), summing to 3.4 min.", "r²SCAN single point, 2 runs (12 atoms, spin-polarised): 21 s (500 k-points) and 22 s (256 k-points, light settings) on 16 vCPUs (Intel Xeon).", "r²SCAN relaxation, 2 runs (12 atoms): 10 s (500 k-points, 4 steps) and 30 s (256 k-points, spin-polarised, 5 steps) on 16 vCPUs.", "r²SCAN single point with band energies (12 atoms, 500 k-points, bands at 154 k-points, spin-polarised): 35 s on 16 vCPUs (Intel Xeon).", "Together these used 46 vCPU-minutes."]}}